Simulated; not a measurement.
{"step": "SiCl2OC(CH3)(CHC(CH3)(O))* → SiClOC(CH3)(CHC(CH3)(O))* + Cl*", "face": "CoSi(100)", "about": "Part of a network of reactions for the thermal atomic layer deposition of CoSi on itself. The slab was cut from the crystal at rev-vdW-DF2's lattice (a = 4.419 Å), and is 7.5 Å thick, with its lowest 50% of atoms held and Co and Si outermost. In rev-vdW-DF2 it had the lowest surface energy, by only 1 to 3%, of 29 endings of 6 low-index faces that aren't polar, each in its smallest cell, at chemical potentials midway between those of the film's equilibria with its two neighbouring solids. In rev-vdW-DF2's tests of this slab with Cl, CO and an adatom, a finer k-mesh than the energies' moved an energy of adsorption by up to 0.008 eV (0.5%), a wider cell (where the site was the same) by 0.005 eV (0.3%), and more held layers by 0.01 eV (0.7%), where the percentages are of those energies' mean size. The clean slab has no moment in rev-vdW-DF2, but r²SCAN+rVV10 has a magnetic state that is 20 meV an atom lower, which isn't used.", "method": "Plane-wave PAW DFT in our DFT code. rev-vdW-DF2 made the structures and vibrations, from starts that learned potentials proposed, and r²SCAN+rVV10, optB88-vdW and RPBE are single points on those structures. optB88-vdW is close kin to rev-vdW-DF2, so their agreement shows little, and RPBE has no dispersion, so it binds large fragments too weakly. A star marks what is adsorbed. Each fragment is alone in its cell on a clean face, where a film that grows is crowded and rough. Energies are electronic, with no zero-point energy unless they say so. The slab is Co64Si64, with its lowest 64 atoms held, in a cell of 1.56 nm² by 25 Å, with a dipole correction. Its k-mesh is 2×2 shifted for structures and 2×2 shifted for energies, which are extrapolated from a Gaussian smearing of 0.2 eV. Each energy had a search for lower electronic states. rev-vdW-DF2's also tested for a magnet, and the other methods have spin only where it found one. Wavenumbers are with the slab held still, so by the reduced mass the stretch of a bond to one of its atoms is too low, by up to about half where that atom is much the lighter. Reactants and products are each at their lowest found, and apart, from runs that aren't among those timed here. Atoms count as bonded within 1.22 times the sum of their covalent radii plus 0.1 Å, and hollows of different stacking aren't told apart.", "search": "The learned potential PET-MAD began 18 scans and 40 guesses with the bonds half made, and refined the lowest, which it also tried at 24 other places. Another learned potential climbed from 32 copies of the lowest tops. DFT tried 3 of the lowest paths, and a lower one may exist. Moves between sites and conformers are taken to be faster than the step. One calculator jumped between all these structures, which is the likely cause of any warning on its trajectory's energy.", "known_errors": ["Against 15 barriers of small molecules on Ru, Rh, Ir and NiAl, derived from measurements (three are those of functionals that match molecular beams, one of them RPBE), the mean absolute error was 0.41 eV (46% of the mean size) in rev-vdW-DF2, 0.50 (55%) in r²SCAN+rVV10, 0.35 (39%) in optB88-vdW and 0.16 (18%) in RPBE. On average rev-vdW-DF2 put the 7 from the gas 0.56 eV (77%) too low, the 5 splittings on the surface 0.29 eV (31%) too low and the 3 recombinations 0.28 eV (22%) too high. In rev-vdW-DF2, 29 differences between them of over 0.2 eV (0.87 on average) were 58% off, and 86% had the right sign. So rev-vdW-DF2 missed our pass mark (0.2 eV and 25%, with differences under 50% off and 85% right in sign). RPBE met it. Trends between faces are barely tested. No measured case had a halogen, a precursor or a large ligand, or was on Mo or a silicide.", "A random 162 steps were searched again on PET-MAD alone, about three times as hard and from another seed. In rev-vdW-DF2 its top was over 0.1 eV lower (about 14% of a typical barrier) in 24, and that much higher in 11. Only 10 of the lower ones were converged saddles that lead to the products, and those were at most 0.5 eV lower.", "As a test of the program alone, VASP made r²SCAN+rVV10 single points on the same structures for 1099 steps of smaller fragments without spin. Its barriers differed from our DFT code's by a mean 0.004 eV (0.6% of their mean size), and by at most 0.03."], "outcome": "The top is a saddle that was converged on DFT's forces, with a negative curvature along its mode. DFT relaxations from its two sides gave the structures before and after it. Those could stop at 0.05 eV/Å, so either may be a shelf and no true minimum.", "top_above_the_reactants_eV": {"rev-vdW-DF2": 0.33, "r²SCAN+rVV10": 0.38, "optB88-vdW": 0.36, "RPBE": 0.39, "range": "0.06 eV, 16% of their mean size (0.05 eV without RPBE)"}, "reaction_energy_eV": {"rev-vdW-DF2": 0.22, "r²SCAN+rVV10": 0.18, "optB88-vdW": 0.38, "RPBE": 0.52, "range": "0.34 eV, 105% of their mean size (0.20 eV without RPBE)", "signs": "agree"}, "rates": {"about": "By transition-state theory, at kT/h over the highest in free energy of the top and the two sides, with no tunnelling, diffusion or count of equivalent paths. Where two fragments meet, a constant is per site, and is to be multiplied by both coverages. The adsorbate's atoms vibrate harmonically on a rigid slab, with imaginary modes and those under 50 cm⁻¹ raised to that, which understates the entropy of what is loosely bound.", "°C": [200, 300, 400], "forward": {"rev-vdW-DF2_zero_point_change_to_the_top_eV": -0.01, "rev-vdW-DF2_prefactor_over_the_top_at_300_°C_per_s": "5.1e+12", "log10_rate_constant_per_s": {"rev-vdW-DF2": [9.3, 9.9, 10.3], "r²SCAN+rVV10": [8.8, 9.5, 10.0], "optB88-vdW": [9.0, 9.7, 10.2], "RPBE": [7.6, 8.6, 9.3], "range": [1.7, 1.3, 1.0], "range_without_RPBE": [0.5, 0.4, 0.3]}}, "backward": {"rev-vdW-DF2_zero_point_change_to_the_top_eV": 0.02, "rev-vdW-DF2_prefactor_over_the_top_at_300_°C_per_s": "8.5e+12", "log10_rate_constant_per_s": {"rev-vdW-DF2": [11.5, 11.7, 11.9], "r²SCAN+rVV10": [10.6, 11.1, 11.4], "optB88-vdW": [12.9, 12.9, 12.9], "RPBE": [13.0, 13.1, 13.1], "range": [2.4, 2.0, 1.7], "range_without_RPBE": [2.3, 1.8, 1.5]}}}, "in_rev-vdW-DF2": {"apart": {"SiCl2OC(CH3)(CHC(CH3)(O))*": "C to 1 Co (×2); O to 1 Si; Si to 1 Co", "SiClOC(CH3)(CHC(CH3)(O))*": "O to 1 Si; C to 1 Co (×2); Si to 2 Co and 2 Si; Cl to 1 Co", "Cl*": "Cl to 1 Co and 1 Si"}, "along_the_path": {"before": {"eV_against_the_top_on_the_structures_mesh": -0.14, "parting_Si15–Cl16_Å": 2.12, "bonded": "C to 1 Co (×2); O to 1 Si; Si to 1 Co"}, "top": {"eV_against_the_top_on_the_structures_mesh": 0.0, "parting_Si15–Cl16_Å": 2.51, "bonded": "C to 1 Co (×2); O to 1 Si; Si to 1 Co and 1 Si; Cl to 1 Co and 1 Si"}, "after": {"eV_against_the_top_on_the_structures_mesh": -0.09, "parting_Si15–Cl16_Å": 3.3, "bonded": "C to 1 Co (×2); O to 1 Si; Si to 1 Co; Cl to 1 Co and 1 Si"}}, "at_the_top": {"bonds_to_the_slab_Å": {"C5–Co(s)": [2.07], "O6–Si(s)": [1.7], "C7–Co(s)": [2.14], "Si15–Co(s)": [2.16], "Si15–Si(s)": [2.78], "Cl16–Co(s)": [2.54], "Cl16–Si(s)": [2.68]}, "own_bonds_Å": {"C1–C5": 1.51, "C5–O6": 1.41, "C5–C7": 1.45, "C7–C9": 1.4, "C9–C10": 1.49, "C9–O14": 1.35, "O14–Si15": 1.69, "Si15–Cl16": 2.51, "Si15–Cl17": 2.07}, "bader_charge_e": -1.0, "bader_charges_e": {"C1": 0.04, "C5": 0.37, "O6": -1.29, "C7": -0.09, "C9": 0.58, "C10": 0.03, "O14": -1.36, "Si15": 1.83, "Cl16": -0.6, "Cl17": -0.73}, "work_function_eV": {"clean": 4.79, "with_it": 4.71}, "d_band_centre_of_the_bonded_atoms_when_clean_eV": -1.05, "largest_move_of_a_slab_atom_Å": 0.28, "wavenumbers_cm-1": "39i 59 75 80 107 117 132 142 153 160 186 201 203 228 243 268 329 332 389 446 469 510 529 552 633 683 778 875 893 965 992 995 1008 1080 1207 1260 1318 1351 1356 1391 1392 1410 1430 1485 2906 2936 2961 2986 3053 3055 3082", "structure_Å": "C1 0.00 0.00 2.69; H2 0.28 -0.39 3.69; H3 -0.66 0.86 2.82; H4 -0.57 -0.80 2.18; C5 1.26 0.30 1.92; O6 1.99 -0.89 1.75; C7 2.13 1.45 2.17; H8 3.19 1.22 2.13; C9 1.85 2.75 2.59; C10 0.56 3.38 2.99; H11 0.42 4.34 2.47; H12 -0.31 2.74 2.78; H13 0.60 3.60 4.07; O14 2.91 3.53 2.85; Si15 3.90 4.66 2.08; Cl16 2.22 6.52 2.25; Cl17 5.07 5.29 3.67; Co(s) 1.34 1.42 0.18; Si(s) 2.48 -0.93 0.11; Si(s) 2.41 5.37 -0.16; Co(s) 4.48 4.40 0.02; Co(s) 1.46 7.46 0.03"}}, "notes": ["Whatever has over nine atoms other than H is in a wider cell than the rest. Each energy is taken against its own cell's clean slab.", "In RPBE the top lies below the reactants or the products, so the barrier is only the rise to the higher of those."], "run_times": ["a search for a fragment's poses with the learned potential PET-MAD (145 atoms): 1,549 s on 16 vCPUs (AMD EPYC).", "a search for a step's saddles with the learned potential PET-MAD (145 atoms): 1,424 s on 16 vCPUs (AMD EPYC).", "rev-vdW-DF2 search for a saddle and its ends in our DFT code, with the learned potential PET-MAD choosing the steps (145 atoms): 1,372 s on 16 vCPUs (AMD EPYC).", "rev-vdW-DF2 relaxation of a slab in our DFT code (128 atoms): 64 s on 16 vCPUs (AMD EPYC).", "rev-vdW-DF2 single point on a slab in our DFT code, with a search for lower electronic states, 3 runs (128 to 145 atoms): 55 to 2,834 s each on 16 vCPUs (AMD EPYC).", "r²SCAN+rVV10 single point on a slab in our DFT code, with a search for lower electronic states, 2 runs (128 to 145 atoms): 196 to 411 s each on 16 vCPUs (AMD EPYC).", "optB88-vdW single point on a slab in our DFT code, with a search for lower electronic states, 2 runs (128 to 145 atoms): 63 to 99 s each on 16 vCPUs (AMD EPYC).", "RPBE single point on a slab in our DFT code, with a search for lower electronic states, 2 runs (128 to 145 atoms): 44 to 68 s each on 16 vCPUs (AMD EPYC).", "searches for saddles and their ends with a learned potential, and not DFT (145 atoms): 37 s on one shared H100.", "rev-vdW-DF2 force constants of an adsorbate by finite differences in our DFT code, 3 runs (145 atoms): 1,054 to 1,664 s each on 16 vCPUs (AMD EPYC)."]}